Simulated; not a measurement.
{"series": "Knocking O, kicked with any ligands of its own, off bare amorphous InGaZnO₄, along the normal, after a modification (added HF)", "what_changes": "the coverage, and with it the site", "about": "These values are gathered from the members' own records, and the series may have further members that aren't given here. A pair of members is compared in the methods that have both. The methods disagree on it if two put it in opposite orders, each by more than any stated margin, and it's otherwise too close to tell if one is within that margin. Signs are counted likewise. A percentage is null where the mean size is within the margin. Agreement between methods doesn't show that they're right.", "quantities": [{"quantity": "the least kick that takes it off, in eV", "methods_and_checks": ["Molecular dynamics in r²SCAN in VASP, on few k-points, with each threshold found to within 3%. Where surfaces are compared, each has one site, chosen for its few bonds to the host, and beside a foreign atom if any is. It needn't be the easiest site. A group's atoms all get the same velocity, and the threshold for a recoil of just one of them could be quite different. A sample was searched again in other functionals. Three thresholds in r²SCAN were checked against electron-beam damage. A threshold's largest part is the energy to free an atom, which was checked by 24 elements' cohesive energies, without zero-point or spin–orbit terms. In r²SCAN those are a mean of 0.36 eV (6%) off, and the differences between elements 0.51 eV (25%), of which 94% have the right sign. The three thresholds meet the marks that were set beforehand, and those differences miss theirs, of 20%. Neither check has a surface of this sort, so it's unchecked."], "members": [{"member": "none: O from atom 81, with 2 bonds to Ga and In", "r²SCAN": 5.86}, {"member": "9 in the cell, or 7.7 per nm²: H₂O from atom 82, with 1 bond to Zn", "note": "Its own record lists doubts.", "r²SCAN": 1.7}]}, {"quantity": "the frozen removal energy, in eV", "methods_and_checks": ["In VASP, on few k-points. The energy to take the kicked atoms far away with every atom frozen, theirs and the slab's, as single points on the r²SCAN structure. The slab and the free atoms are each neutral, and each the lowest that a few starting spins led to. The other methods start from r²SCAN's electronic states, and only rVV10 has long-range dispersion. Nothing relaxes, so it's more than a desorption energy. It can't be measured."], "members": [{"member": "none: O from atom 81, with 2 bonds to Ga and In", "r²SCAN": 5.57, "r²SCAN+rVV10": 5.62, "PBEsol": 5.91, "RPBE": 5.13, "HSE06": 5.41}, {"member": "9 in the cell, or 7.7 per nm²: H₂O from atom 82, with 1 bond to Zn", "note": "Its own record lists doubts.", "r²SCAN": 1.69, "r²SCAN+rVV10": 1.83, "PBEsol": 1.63, "RPBE": 1.0, "HSE06": 1.5}], "agreement": {"margin": 0.1, "all methods": {"on_each_member's_sign": {"agree": 2, "disagree": 0}, "on_each_pair's_order": {"agree": 1, "disagree": 0}}, "r²SCAN+rVV10 against r²SCAN": {"on_each_member's_sign": {"agree": 2, "disagree": 0}, "on_each_pair's_order": {"agree": 1, "disagree": 0}, "mean_difference": 0.095, "mean_absolute_difference_as_percent_of_the_mean_size": 2.6, "mean_absolute_difference_in_changes_between_members_as_percent_of_their_mean_size": 2.3}, "PBEsol against r²SCAN": {"on_each_member's_sign": {"agree": 2, "disagree": 0}, "on_each_pair's_order": {"agree": 1, "disagree": 0}, "mean_difference": 0.14, "mean_absolute_difference_as_percent_of_the_mean_size": 5.5, "mean_absolute_difference_in_changes_between_members_as_percent_of_their_mean_size": 10.3}, "RPBE against r²SCAN": {"on_each_member's_sign": {"agree": 2, "disagree": 0}, "on_each_pair's_order": {"agree": 1, "disagree": 0}, "mean_difference": -0.565, "mean_absolute_difference_as_percent_of_the_mean_size": 15.6, "mean_absolute_difference_in_changes_between_members_as_percent_of_their_mean_size": 6.4}, "HSE06 against r²SCAN": {"on_each_member's_sign": {"agree": 2, "disagree": 0}, "on_each_pair's_order": {"agree": 1, "disagree": 0}, "mean_difference": -0.175, "mean_absolute_difference_as_percent_of_the_mean_size": 4.8, "mean_absolute_difference_in_changes_between_members_as_percent_of_their_mean_size": 0.8}}}]}